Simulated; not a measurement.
{"formula": "Mg2MnN3", "space_group": "Cmc2_1", "property": "infrared spectrum", "method": {"name": "r²SCAN, from the harmonic vibrations at Γ and the Born charges, with those charges from Berry phases, and with the electronic permittivity in HSE06", "program": "dft", "known_error": "In our tests of r²SCAN on 200 measured infrared and Raman lines of 41 crystals, half of the frequencies were within 1.6% and nine in ten within 7%, soft ones worst, but no intensity was compared with a measurement; none of those tests was on a magnet."}, "notes": ["In our tests HSE06's electronic permittivity was 5% below the measured one in MnO, and 7 to 25% below PBEsol+U's in four oxides.", "By symmetry, the optical modes are 8A2, seen in Raman spectra alone; and 9A1 + 7B1 + 9B2, seen in both Raman and infrared spectra.", "Only a few kinds of bond are examined in naming a mode's motion, so it may also stretch others.", "The magnetic order has less symmetry than the atoms, and the modes are averaged over its domains, so any splitting that it causes is left out.", "The lines are at their harmonic, transverse frequencies. Stability away from Γ wasn't calculated. Intensities are areas, averaged over directions and for a mole of the formula as it's written. A relative one has the largest as 100, and is null where symmetry forbids the line. Brackets give the direction of the field that is absorbed. Only the main shares of the kinetic energy are given.", "The remaining notes are on the crystal's structure and ground state.", "r²SCAN can choose the wrong magnetic order, or give one to a crystal that really has none."], "caution": "The crystal's structure or ground state is in some doubt; see the notes after the results.", "structure": {"cell": {"a": 9.894, "b": 5.77, "c": 4.913}, "sites": [["Mg", "8b", 0.1635, 0.1692, 0], ["Mn", "4a", 0, 0.3344, 0.4911], ["N", "4a", 0, 0.372, 0.1222], ["N", "8b", 0.1478, 0.1852, 0.5686]], "relaxed_in": "r²SCAN", "starting_structure": "a calculated one from the Materials Project"}, "values": {"infrared_active_lines": 25, "strongest_line_cm-1": 726, "its_intensity_km_per_mol": 1929, "total_intensity_km_per_mol": 7092, "highest_polar_longitudinal_frequency_cm-1": 895, "lines": [{"frequency_cm-1": 193, "symmetry": "A2", "relative_intensity": null, "raman_active": true, "kinetic_energy": "Mg 39%, Mn 35%, N 26%"}, {"frequency_cm-1": 199, "symmetry": "A1 (∥ c)", "relative_intensity": 0, "raman_active": true, "kinetic_energy": "Mn 38%, Mg 37%, N 25%"}, {"frequency_cm-1": 243, "symmetry": "A1 (∥ c)", "relative_intensity": 2, "raman_active": true, "kinetic_energy": "Mg 51%, Mn 43%"}, {"frequency_cm-1": 252, "symmetry": "A2", "relative_intensity": null, "raman_active": true, "kinetic_energy": "Mg 87%"}, {"frequency_cm-1": 253, "symmetry": "B1 (∥ a)", "relative_intensity": 0, "raman_active": true, "kinetic_energy": "Mg 93%"}, {"frequency_cm-1": 262, "symmetry": "A2", "relative_intensity": null, "raman_active": true, "kinetic_energy": "Mg 67%, N 18%"}, {"frequency_cm-1": 264, "symmetry": "B2 (∥ b)", "relative_intensity": 0, "raman_active": true, "kinetic_energy": "Mn 53%, Mg 33%"}, {"frequency_cm-1": 275, "symmetry": "B2 (∥ b)", "relative_intensity": 1, "raman_active": true, "kinetic_energy": "Mg 57%, Mn 26%, N 17%"}, {"frequency_cm-1": 326, "symmetry": "B1 (∥ a)", "relative_intensity": 5, "raman_active": true, "kinetic_energy": "Mg 57%, N 37%"}, {"frequency_cm-1": 331, "symmetry": "A2", "relative_intensity": null, "raman_active": true, "kinetic_energy": "Mg 42%, N 38%, Mn 20%"}, {"frequency_cm-1": 340, "symmetry": "B2 (∥ b)", "relative_intensity": 4, "raman_active": true, "kinetic_energy": "Mg 78%"}, {"frequency_cm-1": 344, "symmetry": "A1 (∥ c)", "relative_intensity": 40, "raman_active": true, "kinetic_energy": "Mg 42%, N 33%, Mn 25%"}, {"frequency_cm-1": 358, "symmetry": "B1 (∥ a)", "relative_intensity": 0, "raman_active": true, "kinetic_energy": "Mg 60%, Mn 29%"}, {"frequency_cm-1": 364, "symmetry": "A1 (∥ c)", "relative_intensity": 0, "raman_active": true, "kinetic_energy": "Mg 85%"}, {"frequency_cm-1": 381, "symmetry": "B2 (∥ b)", "relative_intensity": 6, "raman_active": true, "kinetic_energy": "Mg 70%, Mn 28%"}, {"frequency_cm-1": 398, "symmetry": "A1 (∥ c)", "relative_intensity": 25, "raman_active": true, "kinetic_energy": "N 47%, Mg 37%, Mn 16%"}, {"frequency_cm-1": 413, "symmetry": "A2", "relative_intensity": null, "raman_active": true, "kinetic_energy": "N 63%, Mg 36%"}, {"frequency_cm-1": 416, "symmetry": "B1 (∥ a)", "relative_intensity": 17, "raman_active": true, "kinetic_energy": "N 65%, Mg 33%"}, {"frequency_cm-1": 452, "symmetry": "B1 (∥ a)", "relative_intensity": 7, "raman_active": true, "kinetic_energy": "N 93%"}, {"frequency_cm-1": 464, "symmetry": "A2", "relative_intensity": null, "raman_active": true, "kinetic_energy": "N 92%"}, {"frequency_cm-1": 464, "symmetry": "B2 (∥ b)", "relative_intensity": 4, "raman_active": true, "kinetic_energy": "N 84%"}, {"frequency_cm-1": 528, "symmetry": "A2", "relative_intensity": null, "raman_active": true, "kinetic_energy": "N 78%, Mg 22%"}, {"frequency_cm-1": 536, "symmetry": "B1 (∥ a)", "relative_intensity": 25, "raman_active": true, "kinetic_energy": "N 78%, Mg 17%"}, {"frequency_cm-1": 544, "symmetry": "B2 (∥ b)", "relative_intensity": 10, "raman_active": true, "kinetic_energy": "N 77%, Mg 21%"}, {"frequency_cm-1": 558, "symmetry": "A1 (∥ c)", "relative_intensity": 7, "raman_active": true, "kinetic_energy": "N 90%"}, {"frequency_cm-1": 566, "symmetry": "A1 (∥ c)", "relative_intensity": 9, "raman_active": true, "kinetic_energy": "N 78%, Mn 16%"}, {"frequency_cm-1": 627, "symmetry": "B2 (∥ b)", "relative_intensity": 9, "raman_active": true, "kinetic_energy": "N 89%", "motion": "stretches Mn–N"}, {"frequency_cm-1": 657, "symmetry": "A1 (∥ c)", "relative_intensity": 17, "raman_active": true, "kinetic_energy": "N 93%", "motion": "stretches Mn–N"}, {"frequency_cm-1": 687, "symmetry": "B2 (∥ b)", "relative_intensity": 42, "raman_active": true, "kinetic_energy": "N 81%, Mn 18%", "motion": "stretches Mn–N"}, {"frequency_cm-1": 726, "symmetry": "B1 (∥ a)", "relative_intensity": 100, "raman_active": true, "kinetic_energy": "N 80%, Mn 20%", "motion": "stretches Mn–N"}, {"frequency_cm-1": 728, "symmetry": "A2", "relative_intensity": null, "raman_active": true, "kinetic_energy": "N 78%, Mn 22%", "motion": "stretches Mn–N"}, {"frequency_cm-1": 757, "symmetry": "B2 (∥ b)", "relative_intensity": 33, "raman_active": true, "kinetic_energy": "N 96%", "motion": "stretches Mn–N"}, {"frequency_cm-1": 837, "symmetry": "A1 (∥ c)", "relative_intensity": 2, "raman_active": true, "kinetic_energy": "N 91%", "motion": "stretches Mn–N"}]}, "ground_state": {"method": "r²SCAN", "program": "dft", "energy_above_hull_meV_per_atom": 110, "magnetic_order": "antiferromagnetic", "kind_of_order_is_decided_in_this_method": false}, "notes_on_the_results": {"notes": ["The Born charges, as means over directions and each element's atoms, are 2.17 for Mg, 3.44 for Mn and −2.59 for N. A line's dipole needn't follow from the mean Born charges, since their principal values run from 2.64 to 4.10 for Mn and from −4.59 to −1.09 for N.", "The remaining notes are on the crystal's structure and ground state.", "The magnetic order is undecided, since the lowest states are too close to rank with confidence.", "The gap depends on the order: in r²SCAN and on the same k-points, another state, with a net moment of 2.0 μB per formula unit, has a gap that is 0.28 eV narrower.", "Without a U, the gap in r²SCAN of a compound with moments on an open d shell can be several times too narrow."]}, "run_times": {"this_property": ["r²SCAN finite-difference Γ-point phonons with their ground state (24 atoms, 128 k-points, spin-polarised): 10 min on 16 vCPUs (AMD EPYC).", "r²SCAN single point with Berry-phase polarisation, 37 runs (24 atoms, 224 k-points, spin-polarised): 16 s to 2.0 min each on 16 vCPUs, summing to 29 min.", "HSE06 single point (24 atoms, 36 k-points, spin-polarised): 37 s on 16 vCPUs (AMD EPYC).", "HSE06 DFPT permittivity and Born charges with their ground state (24 atoms, 36 k-points, further k-points of its own for the field's response, spin-polarised): 6.9 min on 32 vCPUs (AMD EPYC).", "Together these used 14 vCPU-hours."]}}